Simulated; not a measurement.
{"series": "Capture at the levels of C_O–H_i in Hf₀.₅Zr₀.₅O₂ in hafnia's polar orthorhombic form, with Hf and Zr in alternate (001) planes", "what_changes": "the charge", "about": "These values are gathered from the members' own records, and the series may have further members that aren't given here. A pair of members is compared in the methods that have both. The methods disagree on it if two put it in opposite orders, each by more than any stated margin, and it's otherwise too close to tell if one is within that margin. Signs are counted likewise. A percentage is null where the mean size is within the margin. Agreement between methods doesn't show that they're right.", "quantities": [{"quantity": "the level above the valence band, in eV", "methods_and_checks": ["DFT, in supercells of 120 to 224 sites, with the screened hybrid HSE06, r²SCAN with 1/ε∞ of exact exchange (DD-r²SCAN), the middle-range hybrid HISS and plain r²SCAN. Each has its own band edges and its own curves, along the line between the two charges' minima. A small v is a vacancy. HSE06's levels passed their lab check, missing 55 measured ones, mostly in Si, Ge and GaN, by 0.13 eV on average (10% of the gap), while HISS's and r²SCAN's failed it. HSE06's differences within a host missed by 0.14 eV, nearly their own mean size, its only three in oxides were about 0.4 eV too shallow, and no gate oxide or silicon nitride was checked."], "members": [{"member": "(+3/+2)", "note": "It lies on site 1 of O's 4 kinds (1 Hf and 2 Zr at a mean 2.11 Å in the crystal). +2 is never the stable charge. Its own record has further notes. In C_O–H_i(+3), C has left its site. In C_O–H_i(+2), C has left its site.", "HSE06": 3.11, "DD-r²SCAN": 3.34, "HISS": 3.69, "r²SCAN": 2.15}, {"member": "(+2/+1)", "note": "It lies on site 2 of O's 4 kinds (2 Hf and 1 Zr at a mean 2.11 Å in the crystal). +2 is never the stable charge. Its own record has further notes. In C_O–H_i(+2), C has left its site.", "HSE06": 2.37, "DD-r²SCAN": 2.77, "HISS": 2.96, "r²SCAN": 1.63}, {"member": "(+1/0)", "note": "It lies on site 1 of O's 4 kinds (1 Hf and 2 Zr at a mean 2.11 Å in the crystal). 0 is never the stable charge. Its own record has further notes.", "HSE06": 3.3, "DD-r²SCAN": 3.47, "HISS": 3.84, "r²SCAN": 2.29}], "agreement": {"margin": 0.03, "all methods": {"on_each_member's_sign": {"disagree": 0}, "on_each_pair's_order": {"disagree": 0}}, "DD-r²SCAN against HSE06": {"on_each_member's_sign": {"disagree": 0}, "on_each_pair's_order": {"disagree": 0}, "mean_difference": 0.267, "mean_absolute_difference_as_percent_of_the_mean_size": 9.1, "mean_absolute_difference_in_changes_between_members_as_percent_of_their_mean_size": 24.7}, "HISS against HSE06": {"on_each_member's_sign": {"disagree": 0}, "on_each_pair's_order": {"disagree": 0}, "mean_difference": 0.57, "mean_absolute_difference_as_percent_of_the_mean_size": 19.5, "mean_absolute_difference_in_changes_between_members_as_percent_of_their_mean_size": 5.4}, "r²SCAN against HSE06": {"on_each_member's_sign": {"disagree": 0}, "on_each_pair's_order": {"disagree": 0}, "mean_difference": -0.903, "mean_absolute_difference_as_percent_of_the_mean_size": 30.9, "mean_absolute_difference_in_changes_between_members_as_percent_of_their_mean_size": 29.0}}}, {"quantity": "the mean of the two charges' relaxation energies, in eV", "methods_and_checks": ["DFT, in supercells of 120 to 224 sites, with the screened hybrid HSE06, r²SCAN with 1/ε∞ of exact exchange (DD-r²SCAN), the middle-range hybrid HISS and plain r²SCAN. Each has its own band edges and its own curves, along the line between the two charges' minima. A small v is a vacancy. These missed their lab check: 20 in HSE06, mostly in GaN, were too large by 0.17 eV on average (53% of their mean), as an offset and not a factor, though changes within a host were good to 28%."], "members": [{"member": "(+3/+2)", "note": "It lies on site 1 of O's 4 kinds (1 Hf and 2 Zr at a mean 2.11 Å in the crystal). +2 is never the stable charge. Its own record has further notes. In C_O–H_i(+3), C has left its site. In C_O–H_i(+2), C has left its site. r²SCAN's rests on an extended curve.", "HSE06": 2.46, "DD-r²SCAN": 2.58, "HISS": 2.7, "r²SCAN": 2.47}, {"member": "(+2/+1)", "note": "It lies on site 2 of O's 4 kinds (2 Hf and 1 Zr at a mean 2.11 Å in the crystal). +2 is never the stable charge. Its own record has further notes. In C_O–H_i(+2), C has left its site.", "HSE06": 1.1, "DD-r²SCAN": 1.13, "HISS": 1.18, "r²SCAN": 1.03}, {"member": "(+1/0)", "note": "It lies on site 1 of O's 4 kinds (1 Hf and 2 Zr at a mean 2.11 Å in the crystal). 0 is never the stable charge. Its own record has further notes. HSE06's, DD-r²SCAN's, HISS's and r²SCAN's rest on an extended curve.", "HSE06": 2.9, "DD-r²SCAN": 2.86, "HISS": 3.21, "r²SCAN": 2.63}], "agreement": {"margin": 0.03, "all methods": {"on_each_member's_sign": {"disagree": 0}, "on_each_pair's_order": {"disagree": 0}}, "DD-r²SCAN against HSE06": {"on_each_member's_sign": {"disagree": 0}, "on_each_pair's_order": {"disagree": 0}, "mean_difference": 0.0367, "mean_absolute_difference_as_percent_of_the_mean_size": 2.9, "mean_absolute_difference_in_changes_between_members_as_percent_of_their_mean_size": 8.9}, "HISS against HSE06": {"on_each_member's_sign": {"disagree": 0}, "on_each_pair's_order": {"disagree": 0}, "mean_difference": 0.21, "mean_absolute_difference_as_percent_of_the_mean_size": 9.8, "mean_absolute_difference_in_changes_between_members_as_percent_of_their_mean_size": 12.8}, "r²SCAN against HSE06": {"on_each_member's_sign": {"disagree": 0}, "on_each_pair's_order": {"disagree": 0}, "mean_difference": -0.11, "mean_absolute_difference_as_percent_of_the_mean_size": 5.4, "mean_absolute_difference_in_changes_between_members_as_percent_of_their_mean_size": 15.6}}}, {"quantity": "the classical barrier to capturing an electron, in eV, where the level is in the gap and the curves give one under 2.5", "methods_and_checks": ["DFT, in supercells of 120 to 224 sites, with the screened hybrid HSE06, r²SCAN with 1/ε∞ of exact exchange (DD-r²SCAN), the middle-range hybrid HISS and plain r²SCAN. Each has its own band edges and its own curves, along the line between the two charges' minima. A small v is a vacancy. These missed their lab check: half of 16 in HSE06 were 0.12 to 2.3 eV where the measured activation energy is under 0.09, so a high one doesn't show that the real capture is slow."], "members": [{"member": "(+3/+2)", "note": "It lies on site 1 of O's 4 kinds (1 Hf and 2 Zr at a mean 2.11 Å in the crystal). +2 is never the stable charge. Its own record has further notes. In C_O–H_i(+3), C has left its site. In C_O–H_i(+2), C has left its site. HSE06's, DD-r²SCAN's, HISS's and r²SCAN's rest on an extended curve.", "HSE06": 0.01, "DD-r²SCAN": 0.0, "HISS": 0.0, "r²SCAN": 0.02}, {"member": "(+2/+1)", "note": "It lies on site 2 of O's 4 kinds (2 Hf and 1 Zr at a mean 2.11 Å in the crystal). +2 is never the stable charge. Its own record has further notes. In C_O–H_i(+2), C has left its site."}, {"member": "(+1/0)", "note": "It lies on site 1 of O's 4 kinds (1 Hf and 2 Zr at a mean 2.11 Å in the crystal). 0 is never the stable charge. Its own record has further notes. HSE06's, DD-r²SCAN's, HISS's and r²SCAN's rest on an extended curve.", "DD-r²SCAN": 0.02}]}, {"quantity": "the classical barrier to capturing a hole, in eV, where the level is in the gap and the curves give one under 2.5", "methods_and_checks": ["DFT, in supercells of 120 to 224 sites, with the screened hybrid HSE06, r²SCAN with 1/ε∞ of exact exchange (DD-r²SCAN), the middle-range hybrid HISS and plain r²SCAN. Each has its own band edges and its own curves, along the line between the two charges' minima. A small v is a vacancy. These missed their lab check: half of 16 in HSE06 were 0.12 to 2.3 eV where the measured activation energy is under 0.09, so a high one doesn't show that the real capture is slow."], "members": [{"member": "(+3/+2)", "note": "It lies on site 1 of O's 4 kinds (1 Hf and 2 Zr at a mean 2.11 Å in the crystal). +2 is never the stable charge. Its own record has further notes. In C_O–H_i(+3), C has left its site. In C_O–H_i(+2), C has left its site.", "HSE06": 0.07, "r²SCAN": 0.01}, {"member": "(+2/+1)", "note": "It lies on site 2 of O's 4 kinds (2 Hf and 1 Zr at a mean 2.11 Å in the crystal). +2 is never the stable charge. Its own record has further notes. In C_O–H_i(+2), C has left its site."}, {"member": "(+1/0)", "note": "It lies on site 1 of O's 4 kinds (1 Hf and 2 Zr at a mean 2.11 Å in the crystal). 0 is never the stable charge. Its own record has further notes.", "r²SCAN": 0.01}]}]}